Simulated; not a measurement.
{"formula": "NaMn3V4O12", "space_group": "C2/m", "property": "magnetic moments under pressure", "method": {"name": "r²SCAN+U (U = 1.7 eV on Mn and 1 eV on V), from cells of slightly less and more volume with the shape and atoms relaxed, at 0 K", "program": "dft", "known_error": "In our tests of r²SCAN on three strongly magnetic metals, the net moment's fall with pressure was within 12% of the measured one in two of them, but three times too small in YFe₂, and in 29 crystals whose d ln m/d ln V was 1 or more, another meta-GGA found no magnetic order in half, and typically differed by a factor of two in the rest."}, "notes": ["The remaining notes are on the crystal's structure and ground state.", "The crystal's structure is within 0.1 Å of space group Im-3.", "r²SCAN+U can choose the wrong magnetic order, or give one to a crystal that really has none.", "With a U, an order of the d orbitals can distort a crystal far more than it really does."], "caution": "The crystal's structure or ground state is in some doubt; see the notes after the results.", "structure": {"cell": {"a": 10.368, "b": 7.376, "c": 7.32, "beta": 134.67}, "sites": [["Na", "2a", 0, 0, 0], ["Mn", "2b", 0, 0.5, 0], ["Mn", "2c", 0, 0, 0.5], ["Mn", "2d", 0, 0.5, 0.5], ["V", "4e", 0.25, 0.25, 0], ["V", "4f", 0.25, 0.25, 0.5], ["O", "4i", 0.3107, 0, 0.1288], ["O", "4i", 0.3131, 0, 0.5005], ["O", "8j", 0.0042, 0.1841, 0.313], ["O", "8j", 0.1847, 0.3065, 0.1789]], "relaxed_in": "r²SCAN+U (U = 1.7 eV on Mn and 1 eV on V)", "starting_structure": "a calculated one from the Materials Project"}, "values": {"log_moment_slope_with_log_volume": 0.31, "hydrostatic_bulk_modulus_GPa": 215}, "ground_state": {"method": "r²SCAN+U", "program": "dft", "energy_above_hull_meV_per_atom": 40, "magnetic_order": "ferromagnetic", "kind_of_order_is_decided_in_this_method": false}, "notes_on_the_results": {"notes": ["With 2% less and more volume (steps of 0.02 in ln V), and the shape and atoms relaxed, in the same magnetic order, the pressure changes by +4.51 and −4.10 GPa, which is a bulk modulus of 215 GPa. Each 1% of volume changes a by 0.29%, b by 0.36% and c by 0.29%, and the angles too.", "The integral of the spin density's size, which is 0.97 μB per atom, changes by −0.61% when squeezed and by +0.63% when stretched, so d ln m/d ln V is 0.31. The net moment doesn't change.", "The remaining notes are on the crystal's structure and ground state.", "The crystal's relaxation began in space group Im-3 with 20 atoms in the primitive cell, and didn't keep that symmetry.", "The crystal comes out as a metal with its U, which suits insulators: a U favours moments, and an order of charges or orbitals that would open a gap can be missed."]}, "run_times": {"this_property": ["r²SCAN+U relaxation in a fixed cell, 9 runs (20 atoms, 500 k-points, spin-polarised): from 64 s (2 steps) to 3.2 min (4 steps) on 16 vCPUs (AMD EPYC), summing to 18 min."]}}